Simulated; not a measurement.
{"formula": "K2C3O5N4", "space_group": "P2_1/c", "property": "orbital make-up of the electronic states", "method": {"name": "r²SCAN, with Löwdin's projections of the states", "program": "our DFT code", "known_error": "In our tests on 61 crystals, our DFT code and VASP agreed within 0.05 eV on a centre and 1 point on a share nine times in ten, but another choice of orbitals often changes a share by 10 to 60% of itself, and typically moves a centre by 0.1 eV, or by 0.3 for an early metal's d and 0.7 for a metal's p."}, "notes": ["Our DFT code projects the states on free atoms' orbitals, made orthogonal by Löwdin's method, and our own script averages over energy, so counts and shares are approximate.", "A shell's centre is the mean energy of the middle 80% of its filled states, over all its element's atoms, and its marks are the means around their 10% and 90% points. Its count includes its share of the bonds, so a formally empty shell has one too.", "What a shell has below the lowest energy that is counted, as in the 2s bands of N, O and F, is left out, so its count can be short.", "Energies are from the valence-band top, and states are counted down to −12 eV, or −17 for K 3p. A shell may have gaps between its marks, so its centre is a mean and needn't be a level. Weight in a distant band can pull a mark far out, and the centre too.", "The shares of the highest filled and the lowest empty state are means over any states that are degenerate with them. Those within 0.3 eV can differ, since a flatter band nearby can outweigh that state.", "The rest of the states lies in shells that aren't named, such as most elements' outer s, or in no orbital, as between the atoms. Most metals' empty p shells aren't projected on, so their neighbours' counts and shares take in part of that weight.", "The remaining notes are on the crystal's structure and ground state.", "The gap in r²SCAN is typically 20 to 30% too narrow, by our tests."], "values": {"filled_shells": {"K 3p": {"electrons_per_atom": 6.0, "centre_eV": -12.2, "lower_mark_eV": -12.4, "upper_mark_eV": -12.0}, "C 2p": {"electrons_per_atom": 2.1, "centre_eV": -4.99, "lower_mark_eV": -9.1, "upper_mark_eV": -0.6}, "O 2p": {"electrons_per_atom": 4.5, "centre_eV": -3.75, "lower_mark_eV": -8.5, "upper_mark_eV": -1.2}, "N 2p": {"electrons_per_atom": 2.6, "centre_eV": -5.73, "lower_mark_eV": -9.0, "upper_mark_eV": -1.1}}, "shares_within_0.3_eV_of_the_valence_band_top_percent": {"O 2p": 43, "C 2p": 32, "N 2p": 22, "the rest": 2}, "shares_within_0.3_eV_of_the_conduction_band_bottom_percent": {"N 2p": 51, "O 2p": 40, "C 2p": 6, "the rest": 4}, "shares_of_the_highest_filled_state_percent": {"O 2p": 42, "C 2p": 34, "N 2p": 22, "the rest": 2}, "shares_of_the_lowest_empty_state_percent": {"N 2p": 57, "O 2p": 36, "C 2p": 2, "the rest": 5}}, "structure": {"cell": {"a": 4.278, "b": 26.117, "c": 6.99, "beta": 107.77}, "sites": [["K", "4e", 0.1266, 0.2058, 0.0202], ["K", "4e", 0.1641, 0.5312, 0.7622], ["C", "4e", 0.0969, 0.1011, 0.4367], ["C", "4e", 0.1955, 0.1519, 0.5133], ["C", "4e", 0.2085, 0.6144, 0.2134], ["O", "4e", 0.2304, 0.0586, 0.489], ["O", "4e", 0.3053, 0.0987, 0.0456], ["O", "4e", 0.3169, 0.6334, 0.7544], ["O", "4e", 0.364, 0.535, 0.3339], ["O", "4e", 0.4891, 0.2108, 0.7363], ["N", "4e", 0.0244, 0.6884, 0.0836], ["N", "4e", 0.2657, 0.6659, 0.2206], ["N", "4e", 0.4307, 0.5819, 0.3392], ["N", "4e", 0.4651, 0.1656, 0.6695]], "relaxed_in": "r²SCAN", "starting_structure": "a measured one from the Crystallography Open Database"}, "ground_state": {"method": "r²SCAN", "program": "our DFT code", "energy_above_hull_meV_per_atom": 609, "magnetic_order": "none"}, "notes_on_the_results": {"notes": ["The highest energy at which K 3p holds most of the states is −11.99 eV, and the next band begins 2.25 eV above that."]}, "run_times": {"this_property": ["Our DFT code, r²SCAN single point with density of states (56 atoms, 72 k-points, 378-point k-mesh for the density of states): 3.4 min on 16 vCPUs (AMD EPYC)."]}}